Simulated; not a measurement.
{"formula": "PrCo2Ge2", "space_group": "I4/mmm", "property": "optical response and colour of a metal", "method": {"name": "r²SCAN", "program": "our DFT code", "known_error": "In our tests on 21 metals, its reflectance near 633 nm missed the measured one by 4 percentage points in the median, but by 19 to 28 in copper, TiN and AuAl₂, and in an earlier test by 38 in VN."}, "notes": ["The spectrum is that of independent particles, without local fields or spin–orbit coupling. The free electrons' damping isn't calculated, but taken as 0.1 eV. The transitions between bands are smeared by 0.1 eV, and their lifetimes, which would smooth peaks and dips, are left out.", "A reflectance is a flat surface's at normal incidence, and the colour is that of its mirror reflection in daylight. They and ε are means over polarisations. The film is free-standing and has that mean ε, and the sunlight is AM1.5G. The sphere is far smaller than the wavelength, and a value for a range is a mean over photon energy.", "The lowest plasmon is taken as the first energy at which ε₁ rises through zero with an ε₂ under 2, or under 5 if that zero is sharp. The strongest peak of energy loss can lie far higher. Over 8 eV ε₁ often grazes zero, so the plasmon can be many eV wide, and another zero could have counted. Its energy hasn't been tested against measurement.", "The remaining notes are on the crystal's structure and ground state.", "r²SCAN can give a metal moments that are too large, or that the real one lacks, and can choose the wrong order."], "caution": "The crystal's structure or ground state is in some doubt; see the notes after the results.", "values": {"unscreened_plasma_energy_of_free_electrons_eV": 3.41, "polarisation_of_plasmon_and_onset": "along c", "lowest_plasmon_eV": 16.14, "interband_onset_eV": null, "reflectance_percent": {"450 nm": 40, "550 nm": 45, "633 nm": 44, "650 nm": 45}, "permittivity_at_633_nm": {"ε1": 4.1, "ε2": 14}, "interband_ε2": {"0.5 eV": 51, "0.75 eV": 30, "1 eV": 20, "1.25 eV": 16, "1.5 eV": 14, "2 eV": 14, "3 eV": 11, "5 eV": 10}, "colour_CIELAB": {"L*": 72, "a*": -2, "b*": 4, "C*": 4}, "sunlight_absorbed_by_an_opaque_piece_percent": 50, "daylight_through_a_10_nm_film_percent": 31, "width_of_hyperbolic_range_eV": null, "absorption_of_a_small_sphere_in_water_um2_per_um3": {"400 to 700 nm": 16, "700 to 1350 nm": 7.8}, "mean_interband_ε2_from_800_to_2500_nm": 23}, "structure": {"cell": {"a": 4.106, "c": 10.023}, "sites": [["Pr", "2a", 0, 0, 0], ["Co", "4d", 0, 0.5, 0.25], ["Ge", "4e", 0, 0, 0.3644]], "relaxed_in": "r²SCAN", "starting_structure": "a calculated one from the Materials Project"}, "ground_state": {"method": "r²SCAN", "program": "our DFT code", "energy_above_hull_meV_per_atom": 0, "magnetic_order_without_4f_moments": "antiferromagnetic"}, "notes_on_the_results": {"notes": ["Our DFT code found the electrons' ground state again for the spectrum, with its own PAW datasets, at the structure that an earlier build had relaxed. The spectrum's ε₁ includes, at each photon energy, the part from the empty bands above those that are summed, and from the atoms' cores where their datasets allow that.", "The free electrons' plasma energy is 3.41 eV (3.1 across c and 4.0 along c). The plasmon is given for light polarised along c, where the crystal conducts best. That polarisation's ε₁ first rises through zero at 1.46 eV, but with an ε₂ of 14 that is too damped to count as a plasmon. The lowest zero that is sharp, or has little loss, is the plasmon at 16.14 eV.", "For light polarised along c, the ε₂ of the transitions between bands is already over 1 at 0.3 eV, the lowest energy that is looked at, so no onset is given. A clear window, in which it stays under 1 just above the plasmon, is looked for only where the plasmon lies under 5 eV.", "At 633 nm, depending on the polarisation, the reflectance runs from 42 to 49%, a contrast of 6 points by the unrounded values.", "The absorption of a small sphere of it in water has no strong, clear peak between 0.5 and 5 eV, but rises to 41 μm² per μm³ by 5 eV. The sphere's plasmon needs ε₁ near −3.5 and a small ε₂.", "From 0.50 eV to 1.46 eV, ε₁ is negative for one polarisation and positive for another, and that is the widest of several such stretches. But to count as hyperbolic it has to be larger in size than ε₂ in both, and no such range is 0.05 eV wide. Within that stretch it comes nearest at 0.68 eV, where ε is −8.9 + 35i across c and −45 + 39i along c.", "These are the figures of the magnetic order that is given, and can change much with that order. The plasma energy and colour can be far off if the moments are false. Its magnetic order, with its orbitals, has less symmetry than the structure, and so adds to any difference between polarisations. Domains, or warmth, would average that part out. The 4f electrons of Pr are held in the core, so their absorption is missing.", "The order of its spins splits polarisations that the structure makes alike, so its contrast between polarisations and any hyperbolic range may owe something to that order, and aren't given as values.", "The remaining notes are on the crystal's structure and ground state.", "Pr is calculated as trivalent, with its 4f electrons held in the core, so their moment and levels are left out. For the structure and ground state, its PAW file is pslibrary's, regenerated with an added f projector that was set by agreement with VASP.", "In its magnetic order, a distortion strains the crystal by up to 1.2%, which is averaged out in the structure that is given."]}, "run_times": {"this_property": ["Our DFT code, r²SCAN single point with independent-particle optics (10 atoms, 576 k-points, 83 empty bands, k·p interpolation between 288 of the k-points, spin-polarised): 1.9 min on 16 vCPUs (Intel Xeon)."]}}